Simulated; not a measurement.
{"formula": "YCrRh4Ga2", "space_group": "P4/mmm", "property": "magnetic ground state among collinear orders", "method": {"name": "r²SCAN", "program": "dft", "known_error": "On metals of V to Ni other than oxides and halides in our tests, it told rightly whether a magnet has a net moment or is an antiferromagnet in 82 of 96, made strong magnets' net moments 14% too large on average, and gave moments to 13 of 22 that have no magnetic order. Its competing phases and elements may have used any of our builds. Put on one zero, their energies agreed within 0.13 meV per atom in nine of ten, but about one magnetic run in fifty ended in another state."}, "notes": ["The moments are spins alone, and a site's is that within a sphere whose radius is about 0.4 of its atom's shortest bond.", "r²SCAN puts the magnetic metals Cr, Fe and Co too low in energy beside many of their compounds, so one that has been made can seem unstable, most of all where that element is among its competing phases.", "Plain r²SCAN's moments in the antiferromagnetic metals that we tested were about right where the measured ones are large, but 1 to 2 μB too high where those are about 2 μB or less. Plain r²SCAN also gives moments, small or large, to many metals that have no magnetic order."], "caution": "Some of these results are doubtful; see the notes after them.", "values": {"magnetic_order": "antiferromagnetic", "kind_of_order_is_decided_in_this_method": true, "net_moment_μB_per_formula_unit": 0.0, "site_moments_μB": {"Cr": [2.92, -2.92], "Rh": [0.04, -0.04, 0.0]}, "list_of_orders": [{"order": "the ground state's order (spins opposed in half of the Cr–Cr pairs at 4.35 Å and all at 6.35 Å)", "energy_meV_per_magnetic_atom": -81}, {"order": "spins opposed in all of the Cr–Cr pairs at 4.35 Å and all at 6.35 Å", "energy_meV_per_magnetic_atom": -46}, {"order": "spins opposed in all of the Cr–Cr pairs at 4.35 Å and none at 6.35 Å", "energy_meV_per_magnetic_atom": -43}, {"order": "spins opposed in half of the Cr–Cr pairs at 4.35 Å and none at 6.35 Å", "energy_meV_per_magnetic_atom": -29}, {"order": "parallel spins", "energy_meV_per_magnetic_atom": 0}]}, "structure": {"cell": {"a": 4.338, "c": 6.388}, "sites": [["Y", "1a", 0, 0, 0], ["Cr", "1d", 0.5, 0.5, 0.5], ["Rh", "4i", 0, 0.5, 0.2735], ["Ga", "1b", 0, 0, 0.5], ["Ga", "1c", 0.5, 0.5, 0]], "relaxed_in": "r²SCAN", "starting_structure": "a calculated one from the Open Quantum Materials Database"}, "ground_state": {"method": "r²SCAN", "program": "dft", "energy_above_hull_meV_per_atom": 28}, "notes_on_the_results": {"notes": ["By their coarse meshes of k-points, the list's energies can be several meV off.", "Spins are opposed in half of the Cr–Cr pairs at 4.34 Å and in all at 6.13 Å. The spins form alternating (101) layers, 3.6 Å apart.", "This is the lowest state found from seven collinear starts. The list's distances and energies, per Cr, are from rougher runs with fewer k-points, on the structure relaxed from parallel spins. With the two compared states relaxed and with the full k-points, this state lies 79 meV per Cr below parallel spins. The list leaves out further states, from +13.2 up."]}}